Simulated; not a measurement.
{"formula": "TbCuS2", "space_group": "P2_1/c", "property": "phonon spectrum", "method": {"name": "harmonic phonons by finite displacements in r²SCAN", "program": "Our DFT code for the forces and phonopy 4.13 for the interpolation, with our own scripts for the force constants and sums", "known_error": "In our tests of r²SCAN on insulators without moments, the highest optical frequency at Γ, without any longitudinal shift, was typically 1.3% from the measured one (91 crystals) and the entropy at 298 K 1.2% (62), with nine in ten within about 6 and 4%, but one soft polar mode was 30% too low."}, "notes": ["The force constants are from frozen waves at 8 distinct wavevectors, on a superlattice that is at least 12 Å across.", "The LO–TO splitting is from Born charges and ε∞ found by perturbation theory in our DFT code with r²SCAN.", "The optical frequencies at Γ are without the shift of the longitudinal modes.", "The sums over the modes are given whether or not the crystal survives to each temperature, and leave out anharmonicity and thermal expansion.", "The sums also lack the part of the 4f electrons that are held in the core.", "An instability between the calculated wavevectors could be missed, as could a weak one to a uniform strain.", "The Debye temperature is that of a Debye spectrum with the same mean frequency, and can lie far from the usual one, which rests on the sound waves.", "The dispersion's lines are in the reciprocal axes of the conventional cell, and run from Γ up to the wave that doubles the primitive cell. A point with * is interpolated, which is least sure for the lowest branches, and can make a real mode imaginary. At ζ = 0 the longitudinal modes have their shift for that direction.", "Wavevectors q are in the reciprocal axes of the conventional cell.", "Our tests of these vibrations against measurement had no crystal with a partly filled 4f shell in the core.", "The remaining notes are on the crystal's structure and ground state.", "Tb is calculated as trivalent, with its 4f electrons held in the core, so their moment and levels are left out. Its PAW file is pslibrary's, regenerated with an added f projector that was set by agreement with VASP.", "r²SCAN puts Cu's and Ag's filled d levels too high, so such a compound's gap is typically 0.6 to 1.1 eV too narrow, and can close."], "caution": "The crystal's structure or ground state is in some doubt; see the notes after the results.", "structure": {"cell": {"a": 6.382, "b": 7.006, "c": 6.731, "beta": 97.46}, "sites": [["Tb", "4e", 0.1932, 0.0492, 0.3019], ["Cu", "4e", 0.4174, 0.6574, 0.4459], ["S", "4e", 0.0762, 0.7266, 0.4975], ["S", "4e", 0.4108, 0.115, 0.7198]], "relaxed_in": "r²SCAN", "starting_structure": "a measured one from the Crystallography Open Database"}, "values": {"has_imaginary_modes": false, "highest_frequency_cm-1": 329, "optical_frequencies_at_gamma_cm-1": [62, 72, 74, 78, 85, 86, 86, 89, 95, 97, 99, 107, 111, 112, 116, 120, 129, 133, 150, 154, 160, 175, 191, 207, 209, 217, 228, 229, 232, 236, 247, 253, 259, 259, 259, 277, 284, 288, 294, 298, 302, 305, 311, 315, 322], "highest_longitudinal_frequency_at_gamma_cm-1": 329, "frequencies_at_zone_boundary_cm-1": {"q = (1/2, 0, 0)": [50, 56, 58, 63, 67, 77, 81, 84, 86, 88, 89, 90, 100, 102, 102, 107, 111, 115, 116, 121, 130, 145, 156, 158, 182, 196, 207, 217, 218, 225, 226, 230, 236, 249, 254, 258, 267, 269, 279, 286, 288, 289, 300, 308, 308, 311, 320, 324], "q = (0, 1/2, 0)": [54, 54, 63, 63, 71, 71, 82, 82, 91, 91, 93, 93, 101, 101, 112, 112, 116, 116, 119, 119, 125, 125, 153, 153, 191, 191, 213, 213, 224, 224, 238, 238, 250, 250, 255, 255, 279, 279, 283, 283, 286, 286, 299, 299, 306, 306, 321, 321], "q = (0, 0, 1/2)": [55, 55, 58, 58, 71, 71, 81, 81, 85, 85, 97, 97, 102, 102, 105, 105, 112, 112, 125, 125, 134, 134, 152, 152, 198, 198, 217, 217, 233, 233, 236, 236, 246, 246, 259, 259, 265, 265, 278, 278, 296, 296, 298, 298, 304, 304, 316, 316], "q = (1/2, 0, 1/2)": [60, 60, 67, 67, 74, 74, 78, 78, 88, 88, 93, 93, 103, 103, 110, 110, 115, 115, 121, 121, 124, 124, 155, 155, 206, 206, 213, 213, 224, 224, 240, 240, 240, 240, 250, 250, 267, 267, 283, 283, 291, 291, 300, 300, 306, 306, 316, 316], "q = (1/2, 1/2, 1/2)": [63, 63, 66, 66, 74, 74, 76, 76, 81, 81, 85, 85, 96, 96, 112, 112, 118, 118, 133, 133, 136, 136, 151, 151, 215, 215, 215, 215, 223, 223, 236, 236, 252, 252, 261, 261, 276, 276, 276, 276, 288, 288, 292, 292, 302, 302, 311, 311], "q = (1/2, 1/2, 0)": [64, 64, 67, 67, 70, 70, 73, 73, 84, 84, 93, 93, 96, 96, 103, 103, 117, 117, 131, 131, 137, 137, 152, 152, 194, 194, 218, 218, 223, 223, 235, 235, 240, 240, 259, 259, 267, 267, 281, 281, 291, 291, 300, 300, 305, 305, 319, 319], "q = (0, 1/2, 1/2)": [64, 64, 69, 69, 71, 71, 82, 82, 82, 82, 89, 89, 98, 98, 110, 110, 118, 118, 124, 124, 130, 130, 154, 154, 212, 212, 213, 213, 234, 234, 246, 246, 248, 248, 262, 262, 265, 265, 278, 278, 287, 287, 292, 292, 307, 307, 313, 313]}, "dispersion_cm-1": {"(ζ, 0, 0)": {"ζ = 0": [0, 0, 0, 62, 72, 74, 78, 85, 86, 86, 90, 95, 97, 99, 107, 111, 112, 120, 127, 129, 133, 150, 154, 160, 182, 191, 207, 209, 217, 228, 229, 236, 247, 253, 259, 259, 259, 277, 277, 284, 288, 294, 302, 303, 305, 311, 315, 328], "ζ = 1/4*": [30, 36, 54, 65, 66, 77, 77, 78, 85, 89, 90, 93, 97, 98, 104, 111, 112, 116, 122, 127, 141, 141, 157, 158, 182, 194, 208, 213, 218, 227, 229, 237, 241, 244, 251, 262, 262, 272, 281, 281, 293, 294, 299, 303, 308, 311, 318, 326], "ζ = 1/2": [50, 56, 58, 63, 67, 77, 81, 84, 86, 88, 89, 90, 100, 102, 102, 107, 111, 115, 116, 121, 130, 145, 156, 158, 182, 196, 207, 217, 218, 225, 226, 230, 236, 249, 254, 258, 267, 269, 279, 286, 288, 289, 300, 308, 308, 311, 320, 324]}, "(0, ζ, 0)": {"ζ = 0": [0, 0, 0, 62, 72, 74, 78, 86, 86, 86, 89, 95, 97, 99, 107, 111, 112, 116, 121, 129, 133, 150, 154, 160, 175, 207, 209, 217, 217, 227, 232, 236, 247, 248, 259, 259, 259, 277, 283, 288, 294, 294, 298, 302, 305, 311, 316, 322], "ζ = 1/4*": [31, 35, 59, 65, 69, 75, 77, 81, 87, 89, 92, 92, 94, 97, 107, 112, 112, 118, 119, 128, 128, 144, 151, 159, 180, 204, 212, 213, 219, 227, 231, 237, 248, 251, 257, 258, 269, 275, 284, 287, 290, 292, 295, 304, 306, 307, 317, 323], "ζ = 1/2": [54, 54, 63, 63, 71, 71, 82, 82, 91, 91, 93, 93, 101, 101, 112, 112, 116, 116, 119, 119, 125, 125, 153, 153, 191, 191, 213, 213, 224, 224, 238, 238, 250, 250, 255, 255, 279, 279, 283, 283, 286, 286, 299, 299, 306, 306, 321, 321]}, "(0, 0, ζ)": {"ζ = 0": [0, 0, 0, 62, 72, 74, 78, 85, 86, 87, 92, 95, 97, 99, 107, 111, 112, 116, 120, 129, 133, 150, 156, 160, 191, 199, 207, 211, 217, 229, 231, 236, 247, 253, 259, 259, 259, 275, 277, 284, 288, 294, 302, 302, 305, 311, 315, 323], "ζ = 1/4*": [30, 33, 55, 65, 69, 75, 77, 78, 85, 87, 91, 97, 97, 100, 107, 112, 115, 115, 119, 127, 130, 147, 152, 157, 194, 204, 211, 216, 224, 224, 235, 243, 244, 245, 254, 259, 259, 271, 286, 286, 288, 292, 298, 301, 305, 310, 313, 320], "ζ = 1/2": [55, 55, 58, 58, 71, 71, 81, 81, 85, 85, 97, 97, 102, 102, 105, 105, 112, 112, 125, 125, 134, 134, 152, 152, 198, 198, 217, 217, 233, 233, 236, 236, 246, 246, 259, 259, 265, 265, 278, 278, 296, 296, 298, 298, 304, 304, 316, 316]}}, "density_of_states": {"bin_width_cm-1": 20, "percent_of_modes": [0, 1, 3, 12, 13, 10, 7, 5, 0, 2, 6, 8, 8, 6, 10, 9, 1]}, "mean_frequency_cm-1": 180, "mean_frequency_by_element_cm-1": {"Tb": 104, "Cu": 119, "S": 248}, "debye_temperature_of_the_mean_frequency_K": 345, "widest_gap_cm-1": 15, "branch_groups": [{"branches": 24, "range_cm-1": [0, 160], "kinetic_energy_percent": {"Tb": 47, "Cu": 44}}, {"branches": 24, "range_cm-1": [175, 329], "kinetic_energy_percent": {"S": 91}}], "zero_point_energy_meV_per_atom": 33.5, "vibrational_free_energy_meV_per_atom": {"50 K": 33, "100 K": 29, "200 K": 10, "298 K": -19, "600 K": -151, "1000 K": -386}, "vibrational_entropy_J_per_K_mol_atoms": {"50 K": 3.8, "100 K": 11.3, "200 K": 24.1, "298 K": 33.0, "600 K": 49.7, "1000 K": 62.3}, "isochoric_heat_capacity_J_per_K_mol_atoms": {"50 K": 7.3, "100 K": 14.9, "200 K": 21.3, "298 K": 23.1, "600 K": 24.5, "1000 K": 24.8}, "isochoric_specific_heat_at_298_K_J_per_g_K": 0.323, "mean_on_site_force_constant_N_per_m": {"Tb": 122, "Cu": 66, "S": 123}, "rms_displacement_along_one_axis_at_298_K_Å": {"Tb": 0.082, "Cu": 0.116, "S": 0.083}, "rms_displacement_along_one_axis_at_0_K_Å": {"Tb": 0.034, "Cu": 0.052, "S": 0.049}, "rms_displacement_by_axis_at_298_K_Å": {"Tb": {"a": 0.084, "b": 0.077, "c": 0.083}, "Cu": {"a": 0.107, "b": 0.113, "c": 0.125}, "S": {"a": 0.085, "b": 0.08, "c": 0.083}}}, "ground_state": {"method": "r²SCAN", "program": "our DFT code", "energy_above_hull_meV_per_atom": 0, "magnetic_order_without_4f_moments": "none"}, "notes_on_the_results": {"notes": ["The zone's boundary is listed only where a wave doubles the cell. The softest mode there has 71% of its kinetic energy on Tb, 16% on Cu and 13% on S, and moves the atoms mostly along c. Tb moves furthest.", "The remaining notes are on the crystal's structure and ground state.", "Learned potentials relaxed some other structures of this formula and put them higher, and DFT didn't calculate them, so one may still be lower."]}, "run_times": {"this_property": ["Our DFT code, r²SCAN single point (16 atoms, 96 k-points): 34 s on 4 vCPUs (AMD EPYC).", "Our DFT code, r²SCAN single point, 108 runs: from 18 s (16 atoms, 96 k-points) to 70 s (32 atoms, 48 k-points) on 16 vCPUs (AMD EPYC), summing to 81 min.", "Our DFT code, r²SCAN DFPT permittivity and Born charges with their ground state (16 atoms, 90 k-points, 384-point k-mesh for the field's response in a reduced basis): 7.5 min on 16 vCPUs (AMD EPYC).", "phonopy, phonon spectrum and thermal properties from given force constants (16 atoms): 4 s on 4 vCPUs (AMD EPYC).", "phonopy, phonon density of states from given force constants (16 atoms): 3 s on 4 vCPUs (AMD EPYC).", "phonopy, phonon dispersion from given force constants (16 atoms): 2 s on 4 vCPUs (AMD EPYC).", "Together these used 24 vCPU-hours."]}}